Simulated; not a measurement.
{"formula": "Nb3Ru4Sn", "space_group": "Pmma", "property": "orbital make-up of the electronic states", "method": {"name": "r²SCAN, with Löwdin's projections of the states", "program": "our DFT code", "known_error": "In our tests on 61 crystals, our DFT code and VASP agreed within 0.05 eV on a centre and 1 point on a share nine times in ten, but another choice of orbitals often changes a share by 10 to 60% of itself, and typically moves a centre by 0.1 eV, or by 0.3 for an early metal's d and 0.7 for a metal's p."}, "notes": ["Our DFT code projects the states on free atoms' orbitals, made orthogonal by Löwdin's method, and our own script averages over energy, so counts and shares are approximate.", "A shell's centre is the mean energy of the middle 80% of its filled states, over all its element's atoms, and its marks are the means around their 10% and 90% points. Its count includes its share of the bonds, so a formally empty shell has one too.", "Energies are from the Fermi level, and states are counted down to −12 eV, or −17 for Nb 4d, Sn 5s and Sn 5p. A shell may have gaps between its marks, so its centre is a mean and needn't be a level. Weight in a distant band can pull a mark far out, and the centre too.", "Densities of states are of both spins, and are converged to about 5%, except beside narrow peaks and in dips. Those at the Fermi level are averaged over about 0.1 eV, so beside a steep edge they take in its tail.", "The rest of the states lies in shells that aren't named, such as most elements' outer s, or in no orbital, as between the atoms. Most metals' empty p shells aren't projected on, so their neighbours' counts and shares take in part of that weight.", "These states are calculated without spin–orbit coupling, which would split Sn 5p."], "caution": "The crystal's structure or ground state is in some doubt; see the notes after the results.", "values": {"filled_shells": {"Nb 4d": {"electrons_per_atom": 4.0, "centre_eV": -3.31, "lower_mark_eV": -5.3, "upper_mark_eV": -0.7}, "Ru 4d": {"electrons_per_atom": 7.3, "centre_eV": -3.15, "lower_mark_eV": -5.0, "upper_mark_eV": -1.3}, "Sn 5s": {"electrons_per_atom": 1.2, "centre_eV": -9.2, "lower_mark_eV": -10.1, "upper_mark_eV": -3.5}, "Sn 5p": {"electrons_per_atom": 2.7, "centre_eV": -4.57, "lower_mark_eV": -6.2, "upper_mark_eV": -1.6}}, "states_at_the_fermi_level_per_eV_per_atom": 0.84, "mean_states_per_eV_per_atom_in_ranges_from_the_fermi_level": {"−1.5 to 0 eV": 0.51, "−0.3 to 0 eV": 0.73, "0 to 0.3 eV": 0.97, "0 to 1.5 eV": 1.21}, "shares_at_the_fermi_level_percent": {"Ru 4d": 46, "Nb 4d": 45, "Sn 5p": 2, "the rest": 6}, "states_at_the_fermi_level_per_eV_per_atom_of_its_element": {"Nb 4d": 1.01, "Ru 4d": 0.78, "Sn 5s": 0.025, "Sn 5p": 0.14}}, "structure": {"cell": {"a": 9.035, "b": 6.149, "c": 4.586}, "sites": [["Nb", "2a", 0, 0, 0], ["Nb", "2e", 0.25, 0, 0.4571], ["Nb", "2f", 0.25, 0.5, 0.4577], ["Ru", "4h", 0, 0.2447, 0.5], ["Ru", "4k", 0.25, 0.2496, 0.9393], ["Sn", "2b", 0, 0.5, 0]], "relaxed_in": "r²SCAN", "starting_structure": "a calculated one from the Alexandria database"}, "ground_state": {"method": "r²SCAN", "program": "our DFT code", "energy_above_hull_meV_per_atom": 81, "magnetic_order": "ferromagnetic", "kind_of_order_is_decided_in_this_method": false}, "notes_on_the_results": {"notes": ["Within 1.5 eV of the Fermi level the density of states, per eV and atom and averaged over about 0.1 eV, is highest (1.37) at +0.75 eV. Within 1.5 eV of the Fermi level it is lowest (0.23) at −0.80 eV.", "The remaining notes are on the crystal's structure and ground state.", "Started from a learned potential's guess instead, DFT relaxes the crystal into another form, with space group P4/mmm and 15.88 Å³ per atom, which is 18 meV per atom lower, and which the energy above the hull doesn't count.", "The magnetic order is undecided, since the lowest states are too close to rank with confidence. DFT often gives a metal weak moments that the real one lacks, so this one's may not be real."]}, "run_times": {"this_property": ["Our DFT code, r²SCAN single point with density of states (16 atoms, 192 k-points, 1,232-point k-mesh for the density of states, spin-polarised): 3.3 min on 16 vCPUs (Intel Xeon)."]}}